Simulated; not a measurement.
{"formula": "YbNiAl2", "space_group": "Cmcm", "property": "a calculation that gave no result", "of": {"calculation": "the vibrations' shifts with pressure"}, "method": {"name": "the vibrations' shifts with pressure, for the crystal as relaxed in r²SCAN", "program": "dft"}, "notes": ["The remaining notes are on the crystal's structure and ground state.", "r²SCAN binds trivalent Yb too weakly, by about 0.6 eV for each Yb atom beyond its usual error, and divalent YbCl₂ by 0.4, in our tests against measurement. It also puts Yb's filled 4f levels too high, which narrows the gap of a compound of divalent Yb or closes it."], "caution": "The crystal's structure or ground state is in some doubt; see the notes after the results.", "structure": {"cell": {"a": 4.012, "b": 10.07, "c": 6.962}, "sites": [["Yb", "4c", 0, 0.0556, 0.25], ["Ni", "4c", 0, 0.7817, 0.25], ["Al", "8f", 0, 0.3375, 0.0558]], "relaxed_in": "r²SCAN", "starting_structure": "a measured one from the Crystallography Open Database"}, "ground_state": {"method": "r²SCAN", "program": "dft", "energy_above_hull_meV_per_atom": 0, "magnetic_order": "antiferromagnetic", "kind_of_order_is_decided_in_this_method": false}, "notes_on_the_results": {"notes": ["No shifts with pressure are given, since the moments end in another state, even with no strain.", "The remaining notes are on the crystal's structure and ground state.", "The magnetic order is undecided, since the lowest states are too close to rank with confidence. DFT often gives a metal weak moments that the real one lacks, so this one's may not be real.", "Spin–orbit coupling takes the ground state's density of states at the Fermi level from 1.26 to 2.29 per eV per atom. So large a change may come from a sharp peak, and is then unreliable.", "Spin–orbit coupling takes the ground state's largest spin moment from 0.29 to 0.17 μB."]}, "run_times": {"this_calculation": ["r²SCAN relaxation in a fixed cell, 3 runs (16 atoms, 336 k-points, spin-polarised): from 4.8 min (2 steps) to 7.0 min (3 steps) on 16 vCPUs (AMD EPYC), summing to 17 min.", "r²SCAN relaxation in a fixed cell, 3 runs (16 atoms, 336 k-points, spin-polarised): from 11 min (3 steps) to 18 min (4 steps) on 32 vCPUs (AMD EPYC), summing to 44 min.", "r²SCAN relaxation in a fixed cell, with its SCF unconverged, 3 runs (16 atoms, 336 k-points, spin-polarised): 3.0 to 3.6 min each on 16 vCPUs (AMD EPYC), summing to 10 min.", "Together these used 31 vCPU-hours."]}}